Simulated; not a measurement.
{"formula": "C5H4ClNO2", "space_group": "P2_1/c", "property": "electric field gradients and quadrupole couplings", "method": {"name": "r²SCAN+rVV10", "program": "dft", "known_error": "In our tests on 74 crystals, 83 quadrupole couplings of various elements lay typically 10% from the measured ones, and within 25% four times in five, though small ones can be far off."}, "notes": ["The gradients are for atoms at rest. Vzz is the tensor's principal value of largest size. A coupling is the size of eQVzz/h, for the isotope's tabulated quadrupole moment Q (Stone, IAEA, INDC(NDS)-0833, 2021). A site's number counts its element's sites in the structure's order.", "Our tests had no ²H, and no ¹⁴N in a molecule. Where water or a CH₃, NH₃ or NH₄ group turns, a measured coupling is an average, and can be far smaller.", "The remaining notes are on the crystal's structure and ground state.", "In a crystal of molecules, the gap in r²SCAN+rVV10 was typically 35 to 45% narrower than by G₀W₀ in our tests."], "caution": "Some of these results are doubtful; see the notes after them.", "structure": {"cell": {"a": 9.203, "b": 4.965, "c": 13.536, "beta": 116.32}, "sites": [["C", "4e", 0.0139, 0.1072, 0.1624], ["C", "4e", 0.0634, 0.6272, 0.6326], ["C", "4e", 0.1577, 0.6024, 0.3858], ["C", "4e", 0.2015, 0.1351, 0.9419], ["C", "4e", 0.2138, 0.7485, 0.6511], ["H", "4e", 0.0928, 0.2625, 0.2136], ["H", "4e", 0.2095, 0.5544, 0.1154], ["H", "4e", 0.2383, 0.7529, 0.3806], ["H", "4e", 0.4669, 0.1776, 0.271], ["O", "4e", 0.0719, 0.2215, 0.4324], ["O", "4e", 0.3572, 0.0984, 0.2511], ["N", "4e", 0.3571, 0.6494, 0.705], ["Cl", "4e", 0.3843, 0.225, 0.5193]], "relaxed_in": "r²SCAN+rVV10", "starting_structure": "a measured one from the Crystallography Open Database"}, "values": {"sites": {"C1": {"Vzz_1e21_V_per_m2": 2.37, "asymmetry": 0.37}, "C2": {"Vzz_1e21_V_per_m2": 3.77, "asymmetry": 0.56}, "C3": {"Vzz_1e21_V_per_m2": 1.47, "asymmetry": 0.51}, "C4": {"Vzz_1e21_V_per_m2": 3.09, "asymmetry": 0.04}, "C5": {"Vzz_1e21_V_per_m2": 2.12, "asymmetry": 0.73}, "H1": {"Vzz_1e21_V_per_m2": 2.98, "asymmetry": 0.03, "isotope": "2H", "quadrupole_coupling_size_MHz": 0.206, "highest_NQR_line_MHz": 0.156}, "H2": {"Vzz_1e21_V_per_m2": 2.79, "asymmetry": 0.09, "isotope": "2H", "quadrupole_coupling_size_MHz": 0.193, "highest_NQR_line_MHz": 0.149}, "H3": {"Vzz_1e21_V_per_m2": 2.98, "asymmetry": 0.06, "isotope": "2H", "quadrupole_coupling_size_MHz": 0.206, "highest_NQR_line_MHz": 0.158}, "H4": {"Vzz_1e21_V_per_m2": 2.53, "asymmetry": 0.22, "isotope": "2H", "quadrupole_coupling_size_MHz": 0.175, "highest_NQR_line_MHz": 0.141}, "O1": {"Vzz_1e21_V_per_m2": 14.0, "asymmetry": 0.21, "isotope": "17O", "quadrupole_coupling_size_MHz": 8.64, "highest_NQR_line_MHz": 2.57}, "O2": {"Vzz_1e21_V_per_m2": 20.3, "asymmetry": 0.57, "isotope": "17O", "quadrupole_coupling_size_MHz": 12.6, "highest_NQR_line_MHz": 3.57}, "N": {"Vzz_1e21_V_per_m2": -9.55, "asymmetry": 0.88, "isotope": "14N", "quadrupole_coupling_size_MHz": 4.72, "highest_NQR_line_MHz": 4.58}, "Cl": {"Vzz_1e21_V_per_m2": 36.9, "asymmetry": 0.09, "Vzz_axis": "towards a neighbouring C", "isotope": "35Cl", "quadrupole_coupling_size_MHz": 72.8, "highest_NQR_line_MHz": 36.4}}}, "ground_state": {"method": "r²SCAN+rVV10", "program": "dft", "energy_above_hull_meV_per_atom": 490, "magnetic_order": "none"}, "notes_on_the_results": {"notes": ["Among the atoms of Cl, Vzz lies along 2 different directions.", "By Löwdin's projections, Cl's p orbital along the axis of Vzz holds 1.24 electrons, and the two across it 1.91 each on average. These counts move charge from anions to cations, so they compare only between sites with like neighbours, and to about 0.03 electron. In our tests such counts followed large changes of a gradient, but not always those of about 10%.", "Where the asymmetry is near 1, Vzz's sign and axis say little.", "The remaining notes are on the crystal's structure and ground state.", "Its volume ends 8% smaller than in the measured structure from which it began. The calculation leaves out thermal and zero-point expansion.", "Another structure of this formula, in space group P2_1/c too, made of separate C₅H₄O₂NCl molecules whose atoms are bonded differently, lies 214 meV per atom below the crystal."]}, "run_times": {"this_property": ["r²SCAN+rVV10 single point with electric field gradients (52 atoms, 80 k-points): 15 s on 16 vCPUs (AMD EPYC).", "r²SCAN+rVV10 single point (52 atoms, 80 k-points): 21 s on 16 vCPUs (AMD EPYC).", "Together these used 9.6 vCPU-minutes."]}}